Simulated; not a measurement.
{"formula": "K2ReH9", "space_group": "P-62m", "property": "the gap and the moments in a hybrid functional", "method": {"name": "a hybrid functional, starting from the crystal as relaxed in r²SCAN", "program": "dft", "settings": {"hybrid": "r2SCAN0"}, "run_in": "r²SCAN0", "as_run": ["The DFT code calculated the crystal as relaxed in r²SCAN, with no atom moved, in r²SCAN0, which has 25% exact exchange at every range, with the rest of exchange and correlation from r²SCAN."], "in_general": "Bands and any moments are made self-consistent in the hybrid from the ground state's magnetic order, with atoms held and without spin–orbit coupling. The less a crystal screens, the more exact exchange it needs. In our tests against 125 nonmagnetic solids' measured gaps, HSE06 was mostly nearer where PBE0 gave under 5 eV, which averaged 0.5 too wide. PBE0 was nearer above. Beyond 6.5 eV both fell short. The DFT code gives the levels and the moments, and our own scripts find the band edges among them."}, "notes": ["The DFT code calculated the crystal as relaxed in r²SCAN, with no atom moved, in r²SCAN0, which has 25% exact exchange at every range, with the rest of exchange and correlation from r²SCAN."], "structure": {"cell": {"a": 9.508, "c": 5.516}, "sites": [["K", "3f", 0.408, 0, 0], ["K", "3g", 0.7372, 0, 0.5], ["Re", "1a", 0, 0, 0], ["Re", "2d", "1/3", "2/3", 0.5], ["H", "3f", 0.8241, 0, 0], ["H", "6i", 0.1271, 0, 0.2155], ["H", "6k", 0.1435, 0.51, 0.5], ["H", "12l", 0.2228, 0.6909, 0.2786]], "relaxed_in": "r²SCAN", "starting_structure": "a measured one from the Crystallography Open Database"}, "values": {"band_gap_by_r²SCAN0_in_eV": 7.41}, "notes_on_the_results": {"notes": ["Band gap (r²SCAN0): 7.41 eV, indirect, from L to K. The least direct gap is 7.48 eV, at H. r²SCAN's own gap is 5.66 eV, and its least direct gap is 5.75 eV."]}, "run_times": {"this_calculation": ["r²SCAN0 single point with band energies (36 atoms, 16 k-points, bands at 2 k-points): 33 s on 16 vCPUs (Intel Xeon)."]}}